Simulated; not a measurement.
{"formula": "Ca2(O2)Br2", "space_group": "C2/m", "property": "spin–orbit splittings at the band edges", "method": {"name": "r²SCAN with spin–orbit coupling", "program": "dft", "known_error": "In our tests on 11 semiconductors with no atom heavier than tellurium, r²SCAN's split-off energies were typically 5% under the measured ones (in Carrier and Wei, arXiv:cond-mat/0403409), while its gaps are usually too narrow, and its spin splittings have had only one test against measurement (Sakano et al., arXiv:1205.3005)."}, "notes": ["The bands, and so the gap, were made self-consistent with spin–orbit coupling, with no atom moved.", "The crystal has an inversion, which with time reversal keeps every level twofold, so no band's spins are split.", "Coordinates of k are in the reciprocal axes of the conventional cell.", "The remaining notes are on the crystal's structure and ground state.", "The gap in r²SCAN+rVV10 is typically 20 to 30% too narrow, by our tests."], "caution": "Some of these results are doubtful; see the notes after them.", "values": {"r²SCAN_gap_without_the_coupling_eV": 3.36, "r²SCAN_gap_with_the_coupling_eV": 3.3, "valence_top_at": "zone-boundary point k = (0, 0, 0.5)", "conduction_bottom_at": "near k = (0.02, 0.52, −0.48)", "valence_spin_splitting_meV": 0, "valence_spin_splitting_coefficient_α_eV_Å": 0, "conduction_spin_splitting_meV": 0, "conduction_spin_splitting_coefficient_α_eV_Å": 0}, "structure": {"cell": {"a": 6.297, "b": 4.429, "c": 9.214, "beta": 93.32}, "sites": [["Ca", "4i", 0.2044, 0, 0.847], ["O", "4g", 0, 0.3312, 0], ["Br", "4i", 0.1941, 0, 0.3289]], "relaxed_in": "r²SCAN+rVV10", "starting_structure": "a calculated one from the Alexandria database"}, "ground_state": {"method": "r²SCAN+rVV10", "program": "dft", "energy_above_hull_meV_per_atom": 33, "magnetic_order": "none"}, "notes_on_the_results": {"notes": ["Without the coupling, the valence edge at Γ has three levels within 261 meV. With it, the second pair of levels there lies 95 meV lower than the first, and the third 375 meV lower. The closest fit to one threefold level has a split-off energy of 260 meV. That doesn't count as a value, since without the coupling another level lies only 280 meV beyond them, and may be among those pairs.", "Without the coupling, the conduction edge isn't a threefold level that lies clear of the other bands, so it gets no split-off energy."]}, "run_times": {"this_property": ["r²SCAN single point, 2 runs (6 atoms): 3 s (72 k-points) and 8 s (288 k-points) on 4 vCPUs (AMD EPYC).", "r²SCAN single point with band energies, 2 runs (6 atoms, 72 k-points): 4 s (bands at 14 k-points) and 9 s (bands at 165 k-points) on 4 vCPUs (AMD EPYC).", "r²SCAN+SOC single point with band energies (6 atoms, 72 k-points, with a search for the band edges over many further k-points): 11 s on 16 vCPUs (Intel Xeon).", "Together these used 4.5 vCPU-minutes."]}}